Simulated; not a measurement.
{"formula": "Hf2NiIr", "space_group": "P2_1/m", "property": "relaxed structure and formation energy", "method": {"name": "r²SCAN", "program": "dft", "known_error": "On alloys and other crystals with few anions or none in our tests, it missed measured formation enthalpies by 0.05 eV per atom and volumes by 1.5% on average. Its competing phases and elements may have used any of our builds. Put on one zero, their energies agreed within 0.13 meV per atom in nine of ten, but about one magnetic run in fifty ended in another state."}, "notes": ["A learned potential took the relaxation's first steps, and DFT finished it. No distortion of lower symmetry was looked for, except any that an order of spins or orbitals brings, so the crystal may be unstable against one.", "The values with spin–orbit coupling rest on a further run, with no atom moved. All the others leave it out.", "The hull is built from a list of measured and predicted phases of these elements, in the same method. Most of those were relaxed by a learned potential and then loosely by DFT, which in a few left the potential's cell as it was.", "In our tests the cohesive energies of 22 transition metals missed by 0.4 eV per atom on average, and a compound carries its elements' errors in proportion.", "The states at the Fermi level are averaged over about 0.1 eV.", "A label such as Hf1 counts that element's sites, in the structure's order.", "The formation energy is relative to hcp Hf, ferromagnetic fcc Ni and fcc Ir."], "structure": {"cell": {"a": 5.221, "b": 4.206, "c": 6.524, "beta": 107.73}, "sites": [["Hf", "2e", 0.2103, 0.25, 0.4309], ["Hf", "2e", 0.2216, 0.25, 0.9324], ["Ni", "2e", 0.6774, 0.25, 0.3011], ["Ir", "2e", 0.674, 0.25, 0.7872]], "relaxed_in": "r²SCAN", "before_relaxation": {"source": "a guess, made by putting other elements into another crystal's structure, and relaxing or resizing it with learned potentials", "space_group": "P2_1/m", "cell": {"a": 5.204, "b": 4.195, "c": 6.568, "beta": 108.34}, "sites": [["Hf", "2e", 0.215, 0.25, 0.4302], ["Hf", "2e", 0.2226, 0.25, 0.9317], ["Ni", "2e", 0.6795, 0.25, 0.3002], ["Ir", "2e", 0.6739, 0.25, 0.789]]}}, "values": {"formation_energy_eV_per_atom": -0.779, "energy_above_hull_meV_per_atom": 0, "cohesive_energy_eV_per_atom": 6.9, "band_gap_eV": 0.0, "states_at_fermi_level_per_eV_per_atom": 0.62, "unenhanced_sommerfeld_coefficient_mJ_per_K2_per_mol_of_atoms": 1.46, "density_g_per_cm3": 14.8, "volume_Å3_per_atom": 17.06, "magnetic_order": "none", "formation_energy_with_spin_orbit_eV_per_atom": -0.783, "band_gap_with_spin_orbit_eV": 0.0, "states_at_fermi_level_with_spin_orbit_per_eV_per_atom": 0.65, "dimensions_of_bonding": 3, "is_polar": false, "nearest_neighbours_Å": {"Hf–Ni": 2.65, "Hf–Ir": 2.71}, "neighbours": {"Hf1": "4 Ni (1 at 2.65, 2 at 2.68 and 1 at 2.81 Å), 3 Ir (2 at 2.71 and 1 at 2.80 Å) and 6 Hf at 3.25 to 3.45 Å", "Hf2": "4 Ir (1 at 2.72, 2 at 2.73 and 1 at 2.80 Å), 3 Ni (2 at 2.74 and 1 at 2.82 Å) and 8 Hf at 3.25 to 3.48 Å", "Ni": "7 Hf at 2.65 to 2.82 Å and 3 Ir (2 at 2.73 and 1 at 3.18 Å)", "Ir": "7 Hf at 2.71 to 2.80 Å and 3 Ni (2 at 2.73 and 1 at 3.18 Å)"}, "lowest_mixture_of_other_formulas": [{"formula": "HfIr", "space_group": "Cmcm", "share_of_atoms": 0.5, "formation_energy_eV_per_atom": -1.053, "structure_is_by_analogy": true}, {"formula": "HfNi", "space_group": "Cmcm", "share_of_atoms": 0.5, "formation_energy_eV_per_atom": -0.5, "structure_is_from": "the Materials Project"}], "energy_above_that_mixture_meV_per_atom": -2}, "notes_on_the_results": {"notes": ["Another structure of this formula, one from the Materials Project in space group Fm-3m, lies 64 meV per atom above the crystal.", "The relaxed crystal is itself among the listed phases, one built by analogy with a form of Pr₂NiIr.", "No lower state came from starting with parallel or opposed spins."]}, "run_times": {"relaxation_and_ground_state": ["The learned potential PET-OMat, first guess at the structure, which DFT may not use (8 atoms): 12 s on 4 vCPUs (AMD EPYC).", "r²SCAN single point, 7 runs (8 atoms): from 11 s (240 k-points, light settings) to 53 s (240 k-points, spin-polarised, light settings) on 4 vCPUs (AMD EPYC), summing to 3.2 min.", "r²SCAN single point, 5 runs: from 9 s (8 atoms, 616 k-points) to 33 s (16 atoms, 120 k-points, spin-polarised, light settings) on 16 vCPUs (AMD EPYC), summing to 1.7 min.", "r²SCAN relaxation, 2 runs (8 atoms): 15 s (294 k-points, 7 steps) and 19 s (616 k-points, 4 steps) on 16 vCPUs (AMD EPYC).", "r²SCAN single point with band energies (8 atoms, 320 k-points, bands at 465 k-points): 18 s on 16 vCPUs (AMD EPYC).", "r²SCAN single point with density of states (8 atoms, 150 k-points, 1,200-point k-mesh for the density of states): 9 s on 16 vCPUs (AMD EPYC).", "r²SCAN+SOC single point with density of states (8 atoms, 150 k-points, 1,200-point k-mesh for the density of states): 48 s on 16 vCPUs (AMD EPYC).", "Together these used 70 vCPU-minutes."]}}